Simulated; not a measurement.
{"formula": "NbIrP", "space_group": "Pnma", "property": "electric field gradients and quadrupole couplings", "method": {"name": "r²SCAN", "program": "dft", "known_error": "These runs use the DFT code's usual PAW data, as the ground state did."}, "notes": ["The gradients are for atoms at rest. Vzz is the tensor's principal value of largest size. A coupling is the size of eQVzz/h, for the isotope's tabulated quadrupole moment Q (Stone, IAEA, INDC(NDS)-0833, 2021).", "Spin–orbit coupling is left out, which can move the gradients at and beside Ir. In our tests it moved some heavy elements' by next to nothing, and Bi's in Bi₂Se₃ by over half."], "caution": "Some of these results are doubtful; see the notes after them.", "values": {"sites": {"Nb": {"Vzz_1e21_V_per_m2": -7.65, "asymmetry": 0.31, "isotope": "93Nb", "quadrupole_coupling_size_MHz": 59.2, "highest_NQR_line_MHz": 9.79}, "Ir": {"Vzz_1e21_V_per_m2": 4.27, "asymmetry": 0.6, "Vzz_axis": "along b", "isotope": "191Ir", "quadrupole_coupling_size_MHz": 84.2, "highest_NQR_line_MHz": 44.5}, "P": {"Vzz_1e21_V_per_m2": -2.47, "asymmetry": 0.32}}}, "structure": {"cell": {"a": 6.208, "b": 3.901, "c": 7.146}, "sites": [["Nb", "4c", 0.0309, 0.25, 0.1685], ["Ir", "4c", 0.1388, 0.25, 0.5709], ["P", "4c", 0.2568, 0.25, 0.8805]], "relaxed_in": "r²SCAN", "starting_structure": "a calculated one from the Alexandria database"}, "ground_state": {"method": "r²SCAN", "program": "dft", "energy_above_hull_meV_per_atom": 71, "magnetic_order": "antiferromagnetic"}, "notes_on_the_results": {"notes": ["By Löwdin's projections in the DFT code, Ir's d orbitals hold 8.06 electrons, and dxy + dx²−y² − (dxz + dyz)/2 − dz² is −0.03, with z along the axis of Vzz. These counts move charge from anions to cations, so they compare only between sites with like neighbours, and to about 0.03 electron. A positive imbalance makes Vzz more positive, but uneven p orbitals, which aren't counted, often outweigh it.", "The gradient at Ir is less sure than the known error says.", "At Nb and P, a coarser mesh of k-points may change the gradient by up to a quarter, or by 0.04 × 10²¹ V/m² where it is small.", "The gradients are those of the magnetic state, whose order, uneven filling of the orbitals or slight distortion can give a site a gradient or an asymmetry that the structure's symmetry forbids. Where it makes a site's atoms differ, the largest is given. Vzz runs from +3.79 to +4.27 at Ir and from −7.65 to −7.07 at Nb. An NQR line leaves out the hyperfine field of that order, which would split it.", "The remaining notes are on the crystal's structure and ground state.", "DFT often gives a metal weak moments that the real one lacks, so this one's may not be real.", "In its magnetic order, a distortion shifts atoms by up to 0.01 Å, which is averaged out in the structure that is given."]}, "run_times": {"this_property": ["r²SCAN single point with electric field gradients (24 atoms, 550 k-points, spin-polarised): 3.8 min on 16 vCPUs (Intel Xeon).", "r²SCAN single point with electric field gradients on a coarser k-mesh as a check (24 atoms, 264 k-points, spin-polarised): 50 s on 16 vCPUs (Intel Xeon).", "r²SCAN single point (24 atoms, 264 k-points, spin-polarised): 2.9 min on 16 vCPUs (Intel Xeon).", "Together these used 2.0 vCPU-hours."]}}